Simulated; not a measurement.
{"formula": "Hf2Mn", "space_group": "Fd-3m", "property": "electric field gradients and quadrupole couplings", "method": {"name": "r²SCAN", "program": "dft", "known_error": "In our tests on 74 crystals, none a known magnet or with a U, 83 quadrupole couplings lay typically 10% from the measured ones, but small ones can be far off, and in four salts with nearly degenerate d orbitals Fe's Mössbauer splittings were mostly 1.6 to 3 times too large."}, "notes": ["The gradients are for atoms at rest. Vzz is the tensor's principal value of largest size. A coupling is the size of eQVzz/h, for the isotope's tabulated quadrupole moment Q (Stone, IAEA, INDC(NDS)-0833, 2021). A site's number counts its element's sites in the structure's order.", "Spin–orbit coupling is left out, which can move the gradients at and beside Hf. In our tests it moved some heavy elements' by next to nothing, and Bi's in Bi₂Se₃ by over half.", "The remaining notes are on the crystal's structure and ground state.", "r²SCAN can give a metal moments that are too large, or that the real one lacks, and can choose the wrong order.", "r²SCAN's large moments on Mn made several metals' volumes over 5% too large in our tests."], "caution": "Some of these results are doubtful; see the notes after them.", "values": {"sites": {"Hf1": {"Vzz_1e21_V_per_m2": 22.1, "asymmetry": 0.61, "isotope": "177Hf", "quadrupole_coupling_size_MHz": 1800, "highest_NQR_line_MHz": 371}, "Hf2": {"Vzz_1e21_V_per_m2": -17.5, "asymmetry": 0.56, "isotope": "177Hf", "quadrupole_coupling_size_MHz": 1425, "highest_NQR_line_MHz": 296}, "Mn": {"Vzz_1e21_V_per_m2": 1.1, "asymmetry": 0.52, "Vzz_axis": "towards a neighbouring Hf", "isotope": "55Mn", "quadrupole_coupling_size_MHz": 8.77, "highest_NQR_line_MHz": 2.51}}}, "structure": {"origin_choice": 2, "cell": {"a": 12.25}, "sites": [["Hf", "16c", 0, 0, 0], ["Hf", "48f", 0.4363, 0.125, 0.125], ["Mn", "32e", 0.2113, 0.2113, 0.2113]], "relaxed_in": "r²SCAN", "starting_structure": "a calculated one from the Materials Project"}, "ground_state": {"method": "r²SCAN", "program": "dft", "energy_above_hull_meV_per_atom": 37, "magnetic_order": "antiferromagnetic"}, "notes_on_the_results": {"notes": ["By Löwdin's projections, Mn's d orbitals hold 5.69 electrons, and dxy + dx²−y² − (dxz + dyz)/2 − dz² is +0.07, with z along the axis of Vzz. These counts move charge from anions to cations, so they compare only between sites with like neighbours, and to about 0.03 electron. A positive imbalance makes Vzz more positive, but uneven p orbitals, which aren't counted, often outweigh it.", "At Hf1 and Hf2, a coarser mesh of k-points may change the gradient by up to a quarter, or by 0.04 × 10²¹ V/m² where it is small.", "The gradients are those of the magnetic state, whose order, uneven filling of the orbitals or slight distortion can give a site a gradient or an asymmetry that the structure's symmetry forbids. Where it makes a site's atoms differ, the largest is given. Vzz runs from −17.5 to −14.8 at Hf2. An NQR line leaves out the hyperfine field of that order, which would split it.", "The remaining notes are on the crystal's structure and ground state.", "Learned potentials relaxed some other structures of this formula and put them higher, and DFT didn't calculate them, so one may still be lower.", "In its magnetic order, a distortion strains the crystal by up to 0.4% and shifts atoms by up to 0.03 Å, which is averaged out in the structure that is given."]}, "run_times": {"this_property": ["r²SCAN single point with electric field gradients, 2 runs (24 atoms, spin-polarised): 3.4 min (192 k-points) and 8.8 min (432 k-points) on 16 vCPUs (AMD EPYC).", "r²SCAN single point (24 atoms, 192 k-points, spin-polarised): 4.1 min on 16 vCPUs (AMD EPYC).", "Together these used 4.4 vCPU-hours."]}}